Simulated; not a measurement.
{"fragment": "N2H4", "formula": "H4N2", "covered_by": "(Cp)*, 3 in the cell, or 1.8 a nm²", "abbreviations": {"Cp": "cyclopentadienyl, C5H5"}, "face": "Ru(10-15)", "about": "Part of a network of reactions for the thermal atomic layer deposition of Ru on itself. The slab was cut from the crystal at rev-vdW-DF2's lattice (a = 2.711, c = 4.276 Å), and is 7.2 Å thick, with its lowest 50% of atoms held. It has narrow (0001) terraces, between steps of both close-packed sorts. In rev-vdW-DF2's tests of this slab with Cl, CO and an adatom, a finer k-mesh than the energies' moved an energy of adsorption by up to 0.01 eV (0.6%), a wider cell (where the site was the same) by 0.01 eV (0.6%), and more held layers by 0.13 eV (7.0%), where the percentages are of those energies' mean size.", "method": "Plane-wave PAW DFT in our DFT code. rev-vdW-DF2 made the structures and vibrations, from starts that learned potentials proposed, and r²SCAN+rVV10, optB88-vdW and RPBE are single points on those structures. optB88-vdW is close kin to rev-vdW-DF2, so their agreement shows little. RPBE has no dispersion, so it binds large fragments too weakly, to the slab and to each other. A star marks what is adsorbed. Energies are electronic, with no zero-point energy unless they say so. PET-MAD ran with D3 dispersion. The slab is Ru100, with its lowest 50 atoms held, in a cell of 1.69 nm² by 22.5 Å, with a dipole correction. Its k-mesh is 2×2 shifted for structures and 2×2 shifted for energies, which are extrapolated from a Gaussian smearing of 0.2 eV. Each energy had a search for lower electronic states. rev-vdW-DF2's also tested for a magnet, and the other methods have spin only where it found one. In a bond or a structure the slab's atoms are marked (s) and the layer's (l), and z is from the slab's highest atom under the layer alone. Atoms count as bonded within 1.22 times the sum of their covalent radii plus 0.1 Å, and hollows of different stacking aren't told apart. Wavenumbers are with the slab held still, so by the reduced mass the stretch of a bond to one of its atoms is too low, by up to about half where that atom is much the lighter. The layer is held still too, so the stretch of a heavy atom's bond to one of its light atoms can be several times too low. The layer's copies are spectators, and whatever the equation names is added to them. Every structure has that same count, which stay whole on the slab but are arranged anew, and its energy is taken against the layer alone, as its own search arranged it, which needn't be the lowest way. What is added can squeeze the spectators into the rest of a small cell, which can cost more than on a wide face at this coverage. Only a metal atom that is added, bare or in a complex, may bond to spectators, and not if one of its ligands is their like. Any other bond to one counts as another species, and so as another step. Whether such a layer would form, or last at a process's temperature, isn't tested here.", "the_layer_alone_in_rev-vdW-DF2": {"copies_by_their_bonds": {"C to 1 Ru (×4); C to 2 Ru": 2, "C to 1 Ru (×5)": 1}}, "known_errors": ["Against 9 binding energies of H, O and small molecules on Ru, Rh and Ir, derived from measurements, the mean absolute error was 0.33 eV (29% of the mean size) in rev-vdW-DF2, 0.49 (43%) in r²SCAN+rVV10, 0.33 (29%) in optB88-vdW and 0.29 (25%) in RPBE. In rev-vdW-DF2, all of them were too strong. RPBE's error is mostly that of NH₃ and two alkanes, which it binds too weakly or not at all. In rev-vdW-DF2, 7 differences between them of over 0.2 eV (0.61 on average) were 25% off, and 100% had the right sign. So rev-vdW-DF2 missed our pass mark (0.2 eV and 25%, with differences under 50% off and 85% right in sign). Trends between faces are barely tested. No measured case had a halogen, a precursor or a large ligand, or was on Mo or a compound.", "That check is of clean faces. Among spectators only two values were checked, water's binding among O on Ru and CO's barrier to burning among O on Rh (with 0.44 of a layer, against the measured 0.5), and the mean absolute error was 0.18 eV (20% of the mean size) in rev-vdW-DF2, 0.33 (37%) in r²SCAN+rVV10, 0.18 (21%) in optB88-vdW and 0.27 (30%) in RPBE. These are too few for a pass.", "A lower arrangement may exist. A fragment that is no step's reactant has seldom had such a start.", "Of 161 random states and tops on covered faces, a search twice as long from another seed found one lower by over 0.1 eV for 29 (18%), by 1.12 eV at most, and only a higher one for 25. It found one for 1 of the 2 that had none.", "In 14 random cases with no spin in the narrower cells, VASP's r²SCAN+rVV10 gave the saddles' heights over their two ends within 0.008 eV of this program's on average (1.0% of their mean size), and 0.04 eV at worst."], "search": "The learned potential PET-MAD relaxed 66 starts, and then 32 changes to the lowest. Another learned potential relaxed the lowest again. DFT relaxed 4 of the proposed structures.", "reaction": "N2H4(g) → N2H4*", "its_energy_eV": {"covered": {"rev-vdW-DF2": -1.73, "r²SCAN+rVV10": -1.92, "optB88-vdW": -1.66, "RPBE": -0.63, "range": "1.29 eV, 87% of their mean size (0.26 eV without RPBE)", "signs": "agree"}, "clean": {"rev-vdW-DF2": -2.04, "r²SCAN+rVV10": -2.25, "optB88-vdW": -2.0, "RPBE": -1.19}}, "rise_from_the_clean_face_eV": {"rev-vdW-DF2": 0.31, "r²SCAN+rVV10": 0.32, "optB88-vdW": 0.34, "RPBE": 0.56, "range": "0.25 eV, 65% of their mean size (0.03 eV without RPBE)", "signs": "agree"}, "in_rev-vdW-DF2": {"bonded": "N to 1 Ru (×2)", "bonded_on_the_clean_face": "N to 1 Ru (×2)", "bonds_to_the_slab_Å": {"N1–Ru(s)": [2.22], "N4–Ru(s)": [2.2]}, "own_bonds_Å": {"N1–H2": 1.04, "N1–H3": 1.03, "N1–N4": 1.46, "N4–H5": 1.02, "N4–H6": 1.03}, "bader_charge_e": 0.14, "bader_charges_e": {"N1": -0.7, "H2": 0.4, "H3": 0.36, "N4": -0.69, "H5": 0.39, "H6": 0.37}, "work_function_eV": {"the_layer_alone": 3.99, "with_it": 3.38}, "wavenumbers_cm-1": "59 157 168 299 350 487 567 880 1024 1046 1180 1323 1540 1559 3100 3275 3298 3406", "to_the_nearest_spectators_Å": ["H2–H(l) 2.18", "N4–H(l) 2.93", "H6–H(l) 3.48"], "structure_Å": "N1 0.00 0.00 1.65; H2 -0.75 -0.54 1.17; H3 -0.36 0.40 2.53; N4 1.09 -0.94 1.88; H5 1.80 -0.46 2.43; H6 0.76 -1.78 2.37; Ru(s) 0.61 1.20 -0.12; Ru(s) 1.90 -1.17 -0.16; H(l) -2.62 0.51 1.59; H(l) 3.39 -2.68 2.38; H(l) 0.18 -5.12 1.57"}, "notes": ["Some of the clean face's values are from a cell of another width."], "run_times": ["a search for a fragment's layers with the learned potential PET-MAD (200 atoms): 5,025 s on 16 vCPUs (AMD EPYC).", "anneals by molecular dynamics, and relaxations with a learned potential, and not DFT (130 atoms): 131 s on one shared H100.", "relaxations with a learned potential, and not DFT, 2 runs (130 to 136 atoms): 1 to 5 s each on one shared H100.", "rev-vdW-DF2 relaxation of a slab in our DFT code, 8 runs (130 to 136 atoms): 568 to 1,435 s each on 16 vCPUs (AMD EPYC, Intel Xeon).", "rev-vdW-DF2 single point on a slab in our DFT code, with a search for lower electronic states, 4 runs (130 to 136 atoms): 76 to 840 s each on 16 vCPUs (AMD EPYC).", "a search for a fragment's poses with the learned potential PET-MAD (106 atoms): 258 s on 16 vCPUs (AMD EPYC).", "a search for a fragment's poses among spectators with the learned potential PET-MAD (136 atoms): 562 s on 16 vCPUs (Intel Xeon).", "r²SCAN+rVV10 single point on a slab in our DFT code, with a search for lower electronic states, 2 runs (130 to 136 atoms): 1,019 to 1,149 s each on 16 vCPUs (Intel Xeon).", "optB88-vdW single point on a slab in our DFT code, with a search for lower electronic states, 2 runs (130 to 136 atoms): 96 to 98 s each on 16 vCPUs (AMD EPYC, Intel Xeon).", "RPBE single point on a slab in our DFT code, with a search for lower electronic states, 2 runs (130 to 136 atoms): 64 to 100 s each on 16 vCPUs (AMD EPYC, Intel Xeon).", "rev-vdW-DF2 force constants of an adsorbate by finite differences in our DFT code (136 atoms): 1,719 s on 16 vCPUs (Intel Xeon)."]}